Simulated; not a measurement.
{"material": "Al0.67Sc0.33N with Ca on 4.17% of the cation sites and Ti on 4.17% of the cation sites, stress-free", "wanted": "its permittivity, stiffness and piezoelectric constants", "series": ["Wurtzites with 2 Ca on cation sites and 2 Ti on cation sites, in a cell of 48 formula units, stress-free: the host changes", "Al0.67Sc0.33N with 2 X on cation sites and 2 Ti on cation sites, in a cell of 48 formula units, stress-free: the element X changes", "Al0.67Sc0.33N with n Ca on cation sites and n Ti on cation sites, in a cell of 48 formula units, stress-free: the number n changes", "Al0.67Sc0.33N with 2 Ca on cation sites and 2 X on cation sites, in a cell of 48 formula units, stress-free: the element X changes"], "method": "Plane-wave PAW DFT in our DFT code, at 0 K, in a neutral periodic cell of 48 formula units, Al28Sc16Ti2Ca2N48, with a smooth cutoff centred at 570 eV (510 in HSE06). Structures were searched with the learned potential PET-MAD, and relaxed on the forces of r²SCAN+rVV10. The cations are in one fixed quasi-random arrangement. The cell's a and c are relaxed, and it keeps its hexagonal shape. Values in r²SCAN, PBEsol, LDA and HSE06 are each relaxed again in that functional, on its own lattice. Gaps are between the last filled and the first empty level on four k-points that include Γ, after a search for lower electronic states. Optical permittivities and Born charges are by perturbation theory, on k-points that our DFT code refines. The ions' harmonic response, the stiffness and the Berry phases are by finite differences on the k-point (¼, ¼, ¼), and in HSE06 on those four points.", "definitions": "Permittivities are relative and at fixed strain, stiffnesses are at fixed field, and piezoelectric constants are the proper ones. All are those of one domain, with no part from moving walls, hopping defects or a change of phase. Axis 3 is c, from a cation to the anion that it bonds along c, and the tensors are averaged about it. d33f = e33/C33 and e31f = e31 − e33·C13/C33 are a clamped film's, kt² = e33²/(e33² + ε₀·ε33·C33), and the sound speed is the longitudinal one at open circuit. The effective polar frequency is that at which one vibration with all the Born charges' strength would give the ions' part of the permittivity. The shifts are means along axis 3, for a field or a strain along it, and linearity is tested only there. Coordinations are Hoppe's effective ones.", "known_errors": ["Mean errors of r²SCAN+rVV10 against measurements at room temperature, with marks that were set beforehand: undoped wurtzites' stiffness, 5% on 15 values (mark 10%); undoped wurtzites' piezoelectric constants, 17% on 6 values (mark 20%); undoped wurtzites' static permittivity, 8% on 5 values (mark 15%); AlScN's stiffness, 5% on 14 values (mark 10%) and 8% on 6 changes with doping (mark 50%); AlScN's piezoelectric constants e, 10% on 11 values (mark 20%) and 22% on 2 changes with doping (mark 50%); AlScN's piezoelectric constants d, 13% on 7 values (mark 30%); d33 in wurtzite alloys other than AlScN, 57% on 4 values (mark 30%), which misses; their gain in d33, 37% on 6 changes with doping (mark 50%); AlN alloys' coupling, 36% on 7 values (mark 30%) and 65% on 2 changes with doping (mark 50%), which misses; AlN alloys' sound speed, 6% on 5 values (mark 7%) and 20% on 3 changes with doping (mark 50%); AlN alloys' static permittivity, 19% on 8 values (mark 20%); wurtzites' optical permittivity, 12% on 11 values (mark 10%) and 37% on 5 changes with doping (mark 50%), which misses.", "For AlN and its alloys alone, the sizes were off by these amounts: static permittivity −35 to +15% (9 values); constants e −13 to +24% (14 values); constants d −22 to +28% (9 values); coupling −4 to +94% (7 values); stiffness −16 to +14% (19 values); optical permittivity −6 to −3% (3 values).", "Most alloys' measured values are films' or resonators', and laboratories differ by up to about half, so that error may not all be the method's. Strained films, GaN's piezoelectric constants and hosts other than AlN, GaN and ZnO weren't checked against measurements.", "Against denser k-meshes, in three alloys, the semilocal permittivities, stiffnesses and e33 moved by 0.2% at most, and the shears' e by under 2%.", "In 8 polar cells VASP, along our DFT code's patterns of shifts, differed on average by 12.6% in the ions' part of ε33, 1.2% in e33 and 0.3% in C33.", "In 12 nitride alloys, the standard deviation between two or three quasi-random arrangements was 0 to 8% in e33, 1 to 12% in d33f and 0 to 5% in ε33."], "phases": {"wurtzite": {"static_permittivity_33": {"r²SCAN+rVV10": 13.72, "r²SCAN": 13.68, "PBEsol": 14.86, "LDA": 14.75, "HSE06": 13.51}, "static_permittivity_11": {"r²SCAN+rVV10": 9.94, "r²SCAN": 9.99, "PBEsol": 10.53, "LDA": 10.34, "HSE06": 9.72}, "optical_permittivity_33": {"r²SCAN+rVV10": 5.46, "r²SCAN": 5.43, "PBEsol": 6.0, "LDA": 5.97, "HSE06": 5.15}, "optical_permittivity_11": {"r²SCAN+rVV10": 5.19, "r²SCAN": 5.16, "PBEsol": 5.65, "LDA": 5.63, "HSE06": 4.9}, "e33_C_per_m2": {"r²SCAN+rVV10": 2.59, "r²SCAN": 2.47, "PBEsol": 2.79, "LDA": 2.98, "HSE06": 2.57}, "e31_C_per_m2": {"r²SCAN+rVV10": -0.68, "r²SCAN": -0.65, "PBEsol": -0.72, "LDA": -0.77, "HSE06": -0.66}, "e15_C_per_m2": {"r²SCAN+rVV10": -0.25, "r²SCAN": -0.24, "PBEsol": -0.25, "LDA": -0.26, "HSE06": -0.24}, "d33_pm_per_V": {"r²SCAN+rVV10": 27.4, "r²SCAN": 24.5, "PBEsol": 38.2, "LDA": 44.4, "HSE06": 26.6}, "d31_pm_per_V": {"r²SCAN+rVV10": -9.9, "r²SCAN": -8.9, "PBEsol": -13.6, "LDA": -15.7, "HSE06": -9.5}, "d15_pm_per_V": {"r²SCAN+rVV10": -2.6, "r²SCAN": -2.5, "PBEsol": -2.7, "LDA": -2.6, "HSE06": -2.4}, "d33f_pm_per_V": {"r²SCAN+rVV10": 13.55, "r²SCAN": 12.69, "PBEsol": 16.73, "LDA": 17.82, "HSE06": 13.44}, "e31f_C_per_m2": {"r²SCAN+rVV10": -2.49, "r²SCAN": -2.3, "PBEsol": -2.92, "LDA": -3.28, "HSE06": -2.43}, "thickness_coupling_kt2_percent": {"r²SCAN+rVV10": 22.4, "r²SCAN": 20.6, "PBEsol": 26.2, "LDA": 28.9, "HSE06": 22.4}, "C33_GPa": {"r²SCAN+rVV10": 191, "r²SCAN": 195, "PBEsol": 167, "LDA": 167, "HSE06": 191}, "C11_GPa": {"r²SCAN+rVV10": 288, "r²SCAN": 287, "PBEsol": 274, "LDA": 288, "HSE06": 291}, "C12_GPa": {"r²SCAN+rVV10": 150, "r²SCAN": 145, "PBEsol": 148, "LDA": 158, "HSE06": 147}, "C13_GPa": {"r²SCAN+rVV10": 133, "r²SCAN": 130, "PBEsol": 132, "LDA": 141, "HSE06": 132}, "C44_GPa": {"r²SCAN+rVV10": 97, "r²SCAN": 96, "PBEsol": 93, "LDA": 98, "HSE06": 99}, "sound_speed_along_c_km_per_s": {"r²SCAN+rVV10": 8.51, "r²SCAN": 8.52, "PBEsol": 8.14, "LDA": 8.2, "HSE06": 8.52}, "gap_eV": {"r²SCAN+rVV10": 2.8, "r²SCAN": 2.8, "PBEsol": 2.49, "LDA": 2.48, "HSE06": 3.77}, "lattice_constants_A": {"r²SCAN+rVV10": [3.303, 5.005], "r²SCAN": [3.304, 5.026], "PBEsol": [3.31, 4.974], "LDA": [3.287, 4.912], "HSE06": [3.303, 5.008]}, "what_explains_them_in_r²SCAN+rVV10": {"c_over_a": 1.515, "mean_u": 0.398, "least_and_most_buckling_of_a_column_A": [0.33, 0.63], "volume_per_cation_site_A3": 23.64, "density_g_per_cm3": 3.4, "by_element": {"Al": {"coordination": 4.0, "bond_A": 1.911, "bader_charge_e": 2.49, "born_charge_11_33_e": [2.68, 2.78], "shift_against_N_pm_per_MV_per_cm": 0.29, "shift_against_N_pm_per_percent_of_strain": 1.13}, "Sc": {"coordination": 4.0, "bond_A": 2.078, "bader_charge_e": 1.88, "born_charge_11_33_e": [3.0, 3.28], "shift_against_N_pm_per_MV_per_cm": 0.45, "shift_against_N_pm_per_percent_of_strain": 2.15}, "Ti": {"coordination": 3.9, "bond_A": 1.939, "bader_charge_e": 2.03, "born_charge_11_33_e": [3.5, 4.09], "shift_against_N_pm_per_MV_per_cm": 0.33, "shift_against_N_pm_per_percent_of_strain": 1.52}, "Ca": {"coordination": 4.0, "bond_A": 2.254, "bader_charge_e": 1.42, "born_charge_11_33_e": [2.13, 2.11], "shift_against_N_pm_per_MV_per_cm": 0.31, "shift_against_N_pm_per_percent_of_strain": 1.98}, "N": {"coordination": 3.7, "bond_A": 1.958, "bader_charge_e": -2.22, "born_charge_11_33_e": [-2.8, -2.97]}}, "largest_shear_stress_that_the_held_shape_leaves_GPa": 0.8, "effective_polar_frequency_11_33_per_cm": [595, 479], "ions'_part_of_the_permittivity_33": {"linear": 8.26, "between fields of ±1 MV/cm": 8.25}, "with_the_ions_clamped": {"e33_C_per_m2": -0.52, "C33_GPa": 348}, "ions'_part_of_e33_C_per_m2": {"linear": 3.11, "between strains of ±0.5%": 3.11}}}}, "changes": {"from": "AlN with Sc on 33.3% of the cation sites, stress-free", "the wurtzite phase's static permittivity along c": {"r²SCAN+rVV10": 0.79, "r²SCAN": 0.79, "PBEsol": 0.95, "LDA": 0.99, "HSE06": 0.73, "methods_agree_on_the_sign": "yes"}, "the wurtzite phase's e33, in C/m²": {"r²SCAN+rVV10": 0.07, "r²SCAN": 0.06, "PBEsol": 0.1, "LDA": 0.13, "HSE06": 0.04, "methods_agree_on_the_sign": "yes"}, "the wurtzite phase's d33 with its plane clamped, in pm/V": {"r²SCAN+rVV10": 1.49, "r²SCAN": 1.37, "PBEsol": 2.21, "LDA": 2.53, "HSE06": 1.27, "methods_agree_on_the_sign": "yes"}, "the wurtzite phase's thickness coupling kt², in %": {"r²SCAN+rVV10": 1.4, "r²SCAN": 1.3, "PBEsol": 2.2, "LDA": 2.5, "HSE06": 1.0, "methods_agree_on_the_sign": "yes"}, "the wurtzite phase's C33, in GPa": {"r²SCAN+rVV10": -18, "r²SCAN": -18, "PBEsol": -18, "LDA": -20, "HSE06": -17, "methods_agree_on_the_sign": "yes"}}, "r²SCAN+rVV10_structure_of_the_wurtzite_phase": {"cell_A": [[9.908, 0.0, 0.0], [0.0, 11.44, 0.0], [0.0, 0.0, 10.009]], "fractional_positions": {"Al": "0.9990 0.0079 0.0036; 0.1655 0.2397 0.0017; 0.9968 0.1591 0.2505; 0.9932 0.0049 0.5021; 0.1532 0.2507 0.5007; 0.9944 0.1616 0.7555; 0.1589 0.9262 0.2556; 0.9946 0.4981 0.5143; 0.9949 0.6737 0.7476; 0.1605 0.9237 0.7517; 0.3340 0.1704 0.2639; 0.5080 0.4097 0.2653; 0.5101 0.2471 0.5007; 0.3397 0.4938 0.0097; 0.4999 0.7569 0.9999; 0.5086 0.9228 0.2594; 0.5117 0.7540 0.5058; 0.5006 0.9150 0.7464; 0.8367 0.2374 0.9999; 0.6671 0.1621 0.2574; 0.6723 0.9982 0.5051; 0.8327 0.2409 0.5054; 0.6720 0.1591 0.7504; 0.8307 0.9251 0.2575; 0.6747 0.5054 0.5063; 0.8315 0.7538 0.5132; 0.6707 0.6805 0.7522; 0.8378 0.9248 0.7479", "Sc": "0.1615 0.4036 0.2427; 0.9988 0.4906 0.9801; 0.1649 0.7570 0.9873; 0.1616 0.7554 0.5049; 0.3274 0.9993 0.0111; 0.4981 0.2495 0.0013; 0.3345 0.9988 0.4806; 0.3314 0.1609 0.7350; 0.5031 0.4127 0.7349; 0.3393 0.6761 0.2362; 0.3316 0.4977 0.4816; 0.3398 0.6681 0.7503; 0.6658 0.9983 0.9953; 0.8297 0.4033 0.2624; 0.8323 0.7649 0.9897; 0.6648 0.6741 0.2519", "Ti": "0.1670 0.4102 0.7506; 0.8347 0.4069 0.7353", "Ca": "0.9953 0.6674 0.2491; 0.6688 0.5027 0.9896", "N": "0.9961 0.0018 0.1956; 0.1659 0.2274 0.1929; 0.9947 0.1666 0.4425; 0.1445 0.4113 0.4533; 0.0000 0.0050 0.6910; 0.1457 0.2507 0.6917; 0.0022 0.1671 0.9452; 0.1827 0.4039 0.9459; 0.9916 0.4804 0.1812; 0.1766 0.7748 0.1938; 0.9865 0.6586 0.4820; 0.1466 0.9266 0.4427; 0.0028 0.5014 0.7122; 0.1585 0.7587 0.7177; 0.9957 0.6638 0.9381; 0.1521 0.9324 0.9388; 0.3371 0.0061 0.2312; 0.5015 0.2470 0.2167; 0.3296 0.1863 0.4579; 0.5181 0.4114 0.4631; 0.3313 0.9843 0.6919; 0.5165 0.2367 0.6902; 0.3229 0.1668 0.9424; 0.4793 0.4128 0.9351; 0.3460 0.4875 0.2084; 0.5024 0.7729 0.1876; 0.3474 0.6775 0.4547; 0.5204 0.9118 0.4473; 0.3189 0.4932 0.6899; 0.5132 0.7569 0.6924; 0.3447 0.6566 0.9650; 0.4894 0.9108 0.9343; 0.6656 0.0053 0.2060; 0.8313 0.2307 0.1911; 0.6709 0.1625 0.4484; 0.8340 0.4104 0.4799; 0.6679 0.9980 0.6981; 0.8336 0.2347 0.6924; 0.6759 0.1700 0.9378; 0.8410 0.3864 0.9181; 0.6603 0.4935 0.2196; 0.8194 0.7753 0.1932; 0.6724 0.6688 0.4632; 0.8347 0.9188 0.4519; 0.6818 0.5133 0.7034; 0.8346 0.7604 0.7050; 0.6557 0.6909 0.9371; 0.8472 0.9370 0.9333"}}, "run_times": ["one phase's search with PET-MAD, and its r²SCAN+rVV10 relaxations in our DFT code, 2 runs (96 atoms): 218 to 251 s each on 8 vCPUs (Intel Xeon).", "r²SCAN+rVV10 relaxations and responses to fields and strains, for 1 phase, in our DFT code (96 atoms): 1,414 s on 16 vCPUs (Intel Xeon).", "the phases relaxed again in r²SCAN, in our DFT code, with steps from PET-MAD (96 atoms): 74 s on 8 vCPUs (Intel Xeon).", "r²SCAN relaxations and responses to fields and strains, for 1 phase, in our DFT code (96 atoms): 1,220 s on 16 vCPUs (Intel Xeon).", "the phases relaxed again in PBEsol, in our DFT code, with steps from PET-MAD (96 atoms): 119 s on 8 vCPUs (Intel Xeon).", "PBEsol relaxations and responses to fields and strains, for 1 phase, in our DFT code (96 atoms): 556 s on 16 vCPUs (Intel Xeon).", "the phases relaxed again in LDA, in our DFT code, with steps from PET-MAD (96 atoms): 87 s on 8 vCPUs (Intel Xeon).", "LDA relaxations and responses to fields and strains, for 1 phase, in our DFT code (96 atoms): 482 s on 16 vCPUs (Intel Xeon).", "HSE06 relaxations and responses to fields and strains, for 1 phase, in our DFT code (96 atoms): 10,058 s on 16 vCPUs (Intel Xeon)."]}